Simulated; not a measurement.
{"formula": "ScNbZn4", "space_group": "F-43m", "property": "optical response and colour of a metal", "method": {"name": "r²SCAN", "program": "dft", "known_error": "In our tests on 21 metals, its reflectance near 633 nm missed the measured one by 4 percentage points in the median, but by 19 to 28 in copper, TiN and AuAl₂, and in an earlier test by 38 in VN."}, "notes": ["The spectrum is that of independent particles, without local fields or spin–orbit coupling. The free electrons' damping isn't calculated, but taken as 0.1 eV. The transitions between bands are smeared by 0.1 eV, and their lifetimes, which would smooth peaks and dips, are left out.", "A reflectance is a flat surface's at normal incidence, and the colour is that of its mirror reflection in daylight. They and ε are means over polarisations. The film is free-standing and has that mean ε, and the sunlight is AM1.5G. The sphere is far smaller than the wavelength, and a value for a range is a mean over photon energy.", "These are the figures of the magnetic order that is given, and can change much with that order. The plasma energy and colour can be far off if the moments are false.", "The lowest plasmon is taken as the first energy at which ε₁ rises through zero with an ε₂ under 2, or under 5 if that zero is sharp. The strongest peak of energy loss can lie far higher. Over 8 eV ε₁ often grazes zero, so the plasmon can be many eV wide, and another zero could have counted. Its energy hasn't been tested against measurement.", "The remaining notes are on the crystal's structure and ground state.", "r²SCAN can give a metal moments that are too large, or that the real one lacks, and can choose the wrong order."], "values": {"unscreened_plasma_energy_of_free_electrons_eV": 3.38, "lowest_plasmon_eV": 14.42, "interband_onset_eV": null, "reflectance_percent": {"450 nm": 47, "550 nm": 52, "633 nm": 49, "650 nm": 50}, "permittivity_at_633_nm": {"ε1": 4.4, "ε2": 19}, "interband_ε2": {"0.5 eV": 49, "0.75 eV": 41, "1 eV": 28, "1.25 eV": 22, "1.5 eV": 28, "2 eV": 20, "3 eV": 16, "5 eV": 7.9}, "colour_CIELAB": {"L*": 77, "a*": -2, "b*": 4, "C*": 5}, "sunlight_absorbed_by_an_opaque_piece_percent": 46, "daylight_through_a_10_nm_film_percent": 23, "absorption_of_a_small_sphere_in_water_um2_per_um3": {"400 to 700 nm": 14, "700 to 1350 nm": 5.1}, "mean_interband_ε2_from_800_to_2500_nm": 33}, "structure": {"cell": {"a": 7.234}, "sites": [["Sc", "4a", 0, 0, 0], ["Nb", "4c", 0.25, 0.25, 0.25], ["Zn", "16e", 0.6243, 0.6243, 0.6243]], "relaxed_in": "r²SCAN", "starting_structure": "a calculated one from the Alexandria database"}, "ground_state": {"method": "r²SCAN", "program": "dft", "energy_above_hull_meV_per_atom": 56, "magnetic_order": "ferromagnetic"}, "notes_on_the_results": {"notes": ["The mean ε₁ first rises through zero at 0.52 eV, but with an ε₂ of 57 that is too damped to count as a plasmon. The lowest zero that is sharp, or has little loss, is the plasmon at 14.42 eV.", "Up to 8 eV, the mean ε₂ of the transitions between bands has local peaks of 51 at 0.6 eV, 29 at 1.5 eV and 18 at 5.8 eV. It is already over 1 at 0.3 eV, the lowest energy that is looked at, so no onset is given. A clear window, in which it stays under 1 just above the plasmon, is looked for only where the plasmon lies under 5 eV.", "Between 0.5 and 5 eV, a small sphere of it in water absorbs with its most prominent peak at 4.91 eV, where its cross-section for each volume is 51 μm² per μm³ and ε is 0.79 + 8.1i. The sphere's plasmon needs ε₁ near −3.5 and a small ε₂."]}, "run_times": {"this_property": ["r²SCAN single point with independent-particle optics (6 atoms, 1,024 k-points, 78 bands, k·p interpolation between the k-points, spin-polarised): 1.8 min on 4 vCPUs (Intel Xeon)."]}}